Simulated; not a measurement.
{"series": "Cl adatoms on metals' close-packed faces", "what_changes": "the substrate's metal", "about": "These values are gathered from the members' own records, and the series may have further members that aren't given here. A pair of members is compared in the methods that have both. The methods disagree on it if two put it in opposite orders, each by more than any stated margin, and it's otherwise too close to tell if one is within that margin. Signs are counted likewise. A percentage is null where the mean size is within the margin. Agreement between methods doesn't show that they're right.", "quantities": [{"quantity": "barrier for hopping, in the easiest direction, in eV", "methods_and_checks": ["Plane-wave PAW in the DFT code. Sites and paths were searched on a learned potential that was corrected to each member's first method, and were converged in every semilocal one, while any hybrid's values are single points. A barrier for hopping is the highest saddle on the lowest route that was found from the adatom's lowest site to a copy of it, less that site's energy. On flat faces, mostly of metals, r²SCAN+rVV10's barriers have a median error of 26% against 87 measurements, which misses our mark of 20%."], "members": [{"member": "Mg(0001)", "r²SCAN+rVV10": 0.178, "PBEsol": 0.137, "RPBE": 0.102}, {"member": "Al(111)", "r²SCAN+rVV10": 0.17, "PBEsol": 0.1, "RPBE": 0.212}, {"member": "Ti(0001)", "note": "Its own record lists a doubt.", "PBEsol": 0.116, "r²SCAN+rVV10": 0.263, "RPBE": 0.195}, {"member": "Co(0001)", "RPBE": 0.144, "r²SCAN+rVV10": 0.212}, {"member": "fcc Co(111)", "RPBE": 0.129, "r²SCAN+rVV10": 0.205}, {"member": "Ni(111)", "RPBE": 0.129, "r²SCAN+rVV10": 0.183}, {"member": "Cu(111)", "r²SCAN+rVV10": 0.085, "PBEsol": 0.091, "RPBE": 0.053}, {"member": "Zn(0001)", "r²SCAN+rVV10": 0.053, "PBEsol": 0.063, "RPBE": 0.068}, {"member": "Zr(0001)", "note": "Its own record lists a doubt.", "PBEsol": 0.137, "r²SCAN+rVV10": 0.255, "RPBE": 0.16}, {"member": "Ru(0001)", "note": "Its own record lists a doubt.", "r²SCAN+rVV10": 0.211, "PBEsol": 0.25, "RPBE": 0.167}, {"member": "Rh(111)", "note": "Its own record lists a doubt.", "PBEsol": 0.201, "r²SCAN+rVV10": 0.159, "RPBE": 0.12}, {"member": "Pd(111)", "note": "Its own record lists a doubt.", "PBEsol": 0.215, "r²SCAN+rVV10": 0.182, "RPBE": 0.133}, {"member": "Ag(111)", "r²SCAN+rVV10": 0.076, "PBEsol": 0.081, "RPBE": 0.053}, {"member": "Hf(0001)", "note": "Its own record lists a doubt.", "PBEsol": 0.18, "r²SCAN+rVV10": 0.295, "RPBE": 0.192}, {"member": "Re(0001)", "r²SCAN+rVV10": 0.283, "PBEsol": 0.302, "RPBE": 0.191}, {"member": "Os(0001)", "r²SCAN+rVV10": 0.201, "PBEsol": 0.237, "RPBE": 0.153}, {"member": "Ir(111)", "r²SCAN+rVV10": 0.152, "PBEsol": 0.157, "RPBE": 0.126}, {"member": "Pt(111)", "note": "Its own record lists a doubt.", "r²SCAN+rVV10": 0.306, "PBEsol": 0.369, "RPBE": 0.162}, {"member": "Au(111)", "r²SCAN+rVV10": 0.054, "PBEsol": 0.056, "RPBE": 0.041}], "agreement": {"margin": 0.02, "RPBE against r²SCAN+rVV10": {"on_each_member's_sign": {"agree": 19, "disagree": 0}, "on_each_pair's_order": {"agree": 112, "disagree": 10, "too_close_to_tell": 49}, "mean_difference": -0.0523, "mean_absolute_difference_as_percent_of_the_mean_size": 31.4, "mean_absolute_difference_in_changes_between_members_as_percent_of_their_mean_size": 54.6}, "PBEsol against r²SCAN+rVV10": {"on_each_member's_sign": {"agree": 16, "disagree": 0}, "on_each_pair's_order": {"agree": 83, "disagree": 14, "too_close_to_tell": 23}, "mean_difference": -0.0144, "mean_absolute_difference_as_percent_of_the_mean_size": 25.7, "mean_absolute_difference_in_changes_between_members_as_percent_of_their_mean_size": 71.5}}}, {"quantity": "adsorption energy, in eV", "methods_and_checks": ["Plane-wave PAW in the DFT code. Sites and paths were searched on a learned potential that was corrected to each member's first method, and were converged in every semilocal one, while any hybrid's values are single points. An adsorption energy is from the clean slab and the free atom, and is negative where the atom binds. Against 26 measured adsorption energies of metal atoms, nearly all on metals, r²SCAN+rVV10's median error is 26% (0.53 eV; always guessing the measured median gives 15%), and it binds too strongly in 21. That misses our mark of 10%."], "members": [{"member": "Mg(0001)", "r²SCAN+rVV10": -4.247, "PBEsol": -4.271, "RPBE": -3.798}, {"member": "Al(111)", "r²SCAN+rVV10": -3.632, "PBEsol": -3.726, "RPBE": -3.319}, {"member": "Ti(0001)", "note": "Its own record lists a doubt.", "PBEsol": -5.315, "r²SCAN+rVV10": -5.209, "RPBE": -4.62}, {"member": "Co(0001)", "RPBE": -3.276, "r²SCAN+rVV10": -3.992}, {"member": "fcc Co(111)", "RPBE": -3.258, "r²SCAN+rVV10": -4.043}, {"member": "Ni(111)", "RPBE": -3.165, "r²SCAN+rVV10": -3.964}, {"member": "Cu(111)", "r²SCAN+rVV10": -3.52, "PBEsol": -3.52, "RPBE": -2.875}, {"member": "Zn(0001)", "r²SCAN+rVV10": -3.199, "PBEsol": -3.258, "RPBE": -2.875}, {"member": "Zr(0001)", "note": "Its own record lists a doubt.", "PBEsol": -5.29, "r²SCAN+rVV10": -5.34, "RPBE": -4.675}, {"member": "Ru(0001)", "note": "Its own record lists a doubt.", "r²SCAN+rVV10": -4.139, "PBEsol": -4.25, "RPBE": -3.426}, {"member": "Rh(111)", "note": "Its own record lists a doubt.", "PBEsol": -3.875, "r²SCAN+rVV10": -3.766, "RPBE": -3.04}, {"member": "Pd(111)", "note": "Its own record lists a doubt.", "PBEsol": -3.568, "r²SCAN+rVV10": -3.461, "RPBE": -2.75}, {"member": "Ag(111)", "r²SCAN+rVV10": -3.285, "PBEsol": -3.235, "RPBE": -2.694}, {"member": "Hf(0001)", "note": "Its own record lists a doubt.", "PBEsol": -5.264, "r²SCAN+rVV10": -5.336, "RPBE": -4.612}, {"member": "Re(0001)", "r²SCAN+rVV10": -4.142, "PBEsol": -4.24, "RPBE": -3.403}, {"member": "Os(0001)", "r²SCAN+rVV10": -3.813, "PBEsol": -3.955, "RPBE": -3.118}, {"member": "Ir(111)", "r²SCAN+rVV10": -3.189, "PBEsol": -3.317, "RPBE": -2.505}, {"member": "Pt(111)", "note": "Its own record lists a doubt.", "r²SCAN+rVV10": -2.995, "PBEsol": -3.073, "RPBE": -2.301}, {"member": "Au(111)", "r²SCAN+rVV10": -2.692, "PBEsol": -2.73, "RPBE": -2.12}], "agreement": {"margin": 0.02, "all methods": {"on_each_member's_sign": {"agree": 19, "disagree": 0}, "on_each_pair's_order": {"agree": 155, "disagree": 12, "too_close_to_tell": 4}}, "RPBE against r²SCAN+rVV10": {"on_each_member's_sign": {"agree": 19, "disagree": 0}, "on_each_pair's_order": {"agree": 158, "disagree": 7, "too_close_to_tell": 6}, "mean_difference": 0.639, "mean_absolute_difference_as_percent_of_the_mean_size": 16.4, "mean_absolute_difference_in_changes_between_members_as_percent_of_their_mean_size": 17.2}, "PBEsol against r²SCAN+rVV10": {"on_each_member's_sign": {"agree": 16, "disagree": 0}, "on_each_pair's_order": {"agree": 112, "disagree": 5, "too_close_to_tell": 3}, "mean_difference": -0.0576, "mean_absolute_difference_as_percent_of_the_mean_size": 2.0, "mean_absolute_difference_in_changes_between_members_as_percent_of_their_mean_size": 8.3}}}]}